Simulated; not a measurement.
{"formula": "YAgZn4", "space_group": "F-43m", "property": "orbital make-up of the electronic states", "method": {"name": "r²SCAN, with Löwdin's projections of the states", "program": "our DFT code", "known_error": "In our tests on 61 crystals, our DFT code and VASP agreed within 0.05 eV on a centre and 1 point on a share nine times in ten, but another choice of orbitals often changes a share by 10 to 60% of itself, and typically moves a centre by 0.1 eV, or by 0.3 for an early metal's d and 0.7 for a metal's p."}, "notes": ["Our DFT code projects the states on free atoms' orbitals, made orthogonal by Löwdin's method, and our own script averages over energy, so counts and shares are approximate.", "A shell's centre is the mean energy of the middle 80% of its filled states, over all its element's atoms, and its marks are the means around their 10% and 90% points. Its count includes its share of the bonds, so a formally empty shell has one too.", "In our tests against measurement (in arXiv:1505.05245 and arXiv:2007.11150), r²SCAN put the d states of Zn and Cd 1.6 to 3.2 eV too high.", "Energies are from the Fermi level, and states are counted down to −12 eV, or −17 for Y 4d and Zn 3d. A shell may have gaps between its marks, so its centre is a mean and needn't be a level. Weight in a distant band can pull a mark far out, and the centre too.", "Densities of states are of both spins, and are converged to about 5%, except beside narrow peaks and in dips. Those at the Fermi level are averaged over about 0.1 eV, so beside a steep edge they take in its tail.", "The d shell of Y is wide enough to take in part of the neighbours' states, so its weight in the filled states and at the Fermi level can be too high."], "caution": "Some of these results are doubtful; see the notes after them.", "values": {"filled_shells": {"Y 4d": {"electrons_per_atom": 2.8, "centre_eV": -2.64, "lower_mark_eV": -6.9, "upper_mark_eV": -0.2}, "Ag 4d": {"electrons_per_atom": 9.8, "centre_eV": -5.19, "lower_mark_eV": -5.8, "upper_mark_eV": -4.5}, "Zn 3d": {"electrons_per_atom": 10.0, "centre_eV": -7.87, "lower_mark_eV": -8.4, "upper_mark_eV": -7.4}}, "states_at_the_fermi_level_per_eV_per_atom": 0.5, "mean_states_per_eV_per_atom_in_ranges_from_the_fermi_level": {"−1.5 to 0 eV": 0.29, "−0.3 to 0 eV": 0.55, "0 to 0.3 eV": 0.49, "0 to 1.5 eV": 0.45}, "shares_at_the_fermi_level_percent": {"Y 4d": 42, "Ag 4d": 4, "Zn 3d": 2, "the rest": 53}, "states_at_the_fermi_level_per_eV_per_atom_of_its_element": {"Y 4d": 1.26, "Ag 4d": 0.11, "Zn 3d": 0.012}}, "structure": {"cell": {"a": 7.431}, "sites": [["Y", "4a", 0, 0, 0], ["Ag", "4c", 0.25, 0.25, 0.25], ["Zn", "16e", 0.6252, 0.6252, 0.6252]], "relaxed_in": "r²SCAN", "starting_structure": "a calculated one from the Alexandria database"}, "ground_state": {"method": "r²SCAN", "program": "our DFT code", "energy_above_hull_meV_per_atom": 112, "magnetic_order": "none"}, "notes_on_the_results": {"notes": ["Within 1.5 eV of the Fermi level the density of states, per eV and atom and averaged over about 0.1 eV, is highest (0.77) at +1.15 eV. Within 1.5 eV of the Fermi level it is lowest (0.093) at −0.95 eV.", "The rest of the states lies in shells that aren't named, such as most elements' outer s, or in no orbital, as between the atoms. At the Fermi level it is so large that the named shells are a poor description. Most metals' empty p shells aren't projected on, so their neighbours' counts and shares take in part of that weight."]}, "run_times": {"this_property": ["Our DFT code, r²SCAN single point with density of states (6 atoms, 8×8×8 k-mesh, 15×15×15 k-mesh for the density of states): 19 s on 4 vCPUs (Intel Xeon)."]}}